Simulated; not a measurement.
{"series": "Capture at the levels of Os_Hf in monoclinic HfO₂", "what_changes": "the charge", "about": "These values are gathered from the members' own records, and the series may have further members that aren't given here. A pair of members is compared in the methods that have both. The methods disagree on it if two put it in opposite orders, each by more than any stated margin, and it's otherwise too close to tell if one is within that margin. Signs are counted likewise. A percentage is null where the mean size is within the margin. Agreement between methods doesn't show that they're right.", "quantities": [{"quantity": "the level above the valence band, in eV", "methods_and_checks": ["DFT, in supercells of 120 to 224 sites, with the screened hybrid HSE06, r²SCAN with 1/ε∞ of exact exchange (DD-r²SCAN), the middle-range hybrid HISS and plain r²SCAN. Each has its own band edges and its own curves, along the line between the two charges' minima. A small v is a vacancy. HSE06's levels passed their lab check, missing 55 measured ones, mostly in Si, Ge and GaN, by 0.13 eV on average (10% of the gap), while HISS's and r²SCAN's failed it. HSE06's differences within a host missed by 0.14 eV, nearly their own mean size, its only three in oxides were about 0.4 eV too shallow, and no gate oxide or silicon nitride was checked."], "members": [{"member": "(+3/+2)", "note": "Its own record has further notes.", "HSE06": 0.45, "DD-r²SCAN": 0.69, "HISS": 0.59, "r²SCAN": 0.01}, {"member": "(+2/+1)", "note": "Its own record has further notes.", "HSE06": 1.35, "DD-r²SCAN": 1.59, "HISS": 1.56, "r²SCAN": 0.87}, {"member": "(+1/0)", "HSE06": 2.66, "DD-r²SCAN": 3.09, "HISS": 3.05, "r²SCAN": 2.09}, {"member": "(0/-1)", "HSE06": 3.55, "DD-r²SCAN": 3.97, "HISS": 4.07, "r²SCAN": 2.86}, {"member": "(-1/-2)", "note": "Its own record has further notes.", "HSE06": 4.62, "DD-r²SCAN": 5.16, "HISS": 5.4, "r²SCAN": 3.81}, {"member": "(-2/-3)", "note": "-3 is never the stable charge. Its own record has further notes.", "HSE06": 5.05, "DD-r²SCAN": 5.46, "HISS": 5.9, "r²SCAN": 4.13}, {"member": "(-3/-4)", "note": "-3 is never the stable charge. Its own record has further notes.", "HSE06": 4.31, "DD-r²SCAN": 4.83, "HISS": 5.1, "r²SCAN": 3.47}], "agreement": {"margin": 0.03, "all methods": {"on_each_member's_sign": {"agree": 6, "disagree": 0}, "on_each_pair's_order": {"agree": 21, "disagree": 0}}, "DD-r²SCAN against HSE06": {"on_each_member's_sign": {"agree": 7, "disagree": 0}, "on_each_pair's_order": {"agree": 21, "disagree": 0}, "mean_difference": 0.4, "mean_absolute_difference_as_percent_of_the_mean_size": 12.7, "mean_absolute_difference_in_changes_between_members_as_percent_of_their_mean_size": 6.7}, "HISS against HSE06": {"on_each_member's_sign": {"agree": 7, "disagree": 0}, "on_each_pair's_order": {"agree": 21, "disagree": 0}, "mean_difference": 0.526, "mean_absolute_difference_as_percent_of_the_mean_size": 16.7, "mean_absolute_difference_in_changes_between_members_as_percent_of_their_mean_size": 16.7}, "r²SCAN against HSE06": {"on_each_member's_sign": {"agree": 6, "disagree": 0}, "on_each_pair's_order": {"agree": 21, "disagree": 0}, "mean_difference": -0.679, "mean_absolute_difference_as_percent_of_the_mean_size": 21.6, "mean_absolute_difference_in_changes_between_members_as_percent_of_their_mean_size": 10.9}}}, {"quantity": "the mean of the two charges' relaxation energies, in eV", "methods_and_checks": ["DFT, in supercells of 120 to 224 sites, with the screened hybrid HSE06, r²SCAN with 1/ε∞ of exact exchange (DD-r²SCAN), the middle-range hybrid HISS and plain r²SCAN. Each has its own band edges and its own curves, along the line between the two charges' minima. A small v is a vacancy. These missed their lab check: 20 in HSE06, mostly in GaN, were too large by 0.17 eV on average (53% of their mean), as an offset and not a factor, though changes within a host were good to 28%."], "members": [{"member": "(+3/+2)", "note": "Its own record has further notes. r²SCAN's rests on an extended curve.", "HSE06": 0.85, "DD-r²SCAN": 0.88, "HISS": 0.95, "r²SCAN": 0.7}, {"member": "(+2/+1)", "note": "Its own record has further notes.", "HSE06": 1.53, "DD-r²SCAN": 1.58, "HISS": 1.69, "r²SCAN": 1.34}, {"member": "(+1/0)", "HSE06": 0.83, "DD-r²SCAN": 0.87, "HISS": 0.91, "r²SCAN": 0.76}, {"member": "(0/-1)", "HSE06": 0.84, "HISS": 0.93, "r²SCAN": 0.78}, {"member": "(-1/-2)", "note": "Its own record has further notes.", "HSE06": 1.08, "DD-r²SCAN": 1.1, "HISS": 1.1, "r²SCAN": 1.01}, {"member": "(-2/-3)", "note": "-3 is never the stable charge. Its own record has further notes. HSE06's, DD-r²SCAN's, HISS's and r²SCAN's rest on an extended curve.", "HSE06": 2.67, "HISS": 2.95}, {"member": "(-3/-4)", "note": "-3 is never the stable charge. Its own record has further notes.", "HSE06": 0.94, "DD-r²SCAN": 0.98, "r²SCAN": 0.86}]}, {"quantity": "the classical barrier to capturing an electron, in eV, where the level is in the gap and the curves give one under 2.5", "methods_and_checks": ["DFT, in supercells of 120 to 224 sites, with the screened hybrid HSE06, r²SCAN with 1/ε∞ of exact exchange (DD-r²SCAN), the middle-range hybrid HISS and plain r²SCAN. Each has its own band edges and its own curves, along the line between the two charges' minima. A small v is a vacancy. These missed their lab check: half of 16 in HSE06 were 0.12 to 2.3 eV where the measured activation energy is under 0.09, so a high one doesn't show that the real capture is slow."], "members": [{"member": "(+3/+2)", "note": "Its own record has further notes. HSE06's is over 2.5."}, {"member": "(+2/+1)", "note": "Its own record has further notes. HSE06's and r²SCAN's rest on an extended curve."}, {"member": "(+1/0)", "note": "HSE06's, DD-r²SCAN's, HISS's and r²SCAN's rest on an extended curve."}, {"member": "(0/-1)"}, {"member": "(-1/-2)", "note": "Its own record has further notes.", "HSE06": 0.0, "DD-r²SCAN": 0.06, "HISS": 0.01, "r²SCAN": 0.01}, {"member": "(-2/-3)", "note": "-3 is never the stable charge. Its own record has further notes."}, {"member": "(-3/-4)", "note": "-3 is never the stable charge. Its own record has further notes.", "HSE06": 0.06, "HISS": 0.05, "r²SCAN": 0.02}]}, {"quantity": "the classical barrier to capturing a hole, in eV, where the level is in the gap and the curves give one under 2.5", "methods_and_checks": ["DFT, in supercells of 120 to 224 sites, with the screened hybrid HSE06, r²SCAN with 1/ε∞ of exact exchange (DD-r²SCAN), the middle-range hybrid HISS and plain r²SCAN. Each has its own band edges and its own curves, along the line between the two charges' minima. A small v is a vacancy. These missed their lab check: half of 16 in HSE06 were 0.12 to 2.3 eV where the measured activation energy is under 0.09, so a high one doesn't show that the real capture is slow."], "members": [{"member": "(+3/+2)", "note": "Its own record has further notes.", "HSE06": 0.04, "DD-r²SCAN": 0.01, "HISS": 0.03}, {"member": "(+2/+1)", "note": "Its own record has further notes. HSE06's, DD-r²SCAN's, HISS's and r²SCAN's rest on an extended curve.", "HSE06": 0.0, "DD-r²SCAN": 0.0, "HISS": 0.0, "r²SCAN": 0.04}, {"member": "(+1/0)"}, {"member": "(0/-1)", "note": "HSE06's and r²SCAN's rest on an extended curve."}, {"member": "(-1/-2)", "note": "Its own record has further notes. HSE06's is over 2.5. r²SCAN's rests on an extended curve."}, {"member": "(-2/-3)", "note": "-3 is never the stable charge. Its own record has further notes. HSE06's is not found, as too few points count. r²SCAN's rests on an extended curve."}, {"member": "(-3/-4)", "note": "-3 is never the stable charge. Its own record has further notes. HSE06's is over 2.5."}]}]}